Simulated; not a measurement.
{"formula": "CsRb(SH)2", "space_group": "Pm", "property": "spin–orbit splittings at the band edges", "method": {"name": "r²SCAN with spin–orbit coupling", "program": "dft", "known_error": "In our tests on 11 semiconductors with no atom heavier than tellurium, r²SCAN's split-off energies were typically 5% under the measured ones (in Carrier and Wei, arXiv:cond-mat/0403409), while its gaps are usually too narrow, and its spin splittings have had only one test against measurement (Sakano et al., arXiv:1205.3005)."}, "notes": ["The bands, and so the gap, were made self-consistent with spin–orbit coupling, with no atom moved.", "The remaining notes are on the crystal's structure and ground state.", "The gap in r²SCAN+rVV10 is typically 20 to 30% too narrow, by our tests."], "structure": {"cell": {"a": 4.654, "b": 5.25, "c": 7.023, "beta": 102.91}, "sites": [["Cs", "1a", 0, 0, 0], ["Rb", "1b", 0.4509, 0.5, 0.5237], ["H", "1a", 0.7074, 0, 0.3544], ["H", "1b", 0.7581, 0.5, 0.1635], ["S", "1a", 0.9482, 0, 0.502], ["S", "1b", 0.499, 0.5, 0.0318]], "relaxed_in": "r²SCAN+rVV10", "starting_structure": "a calculated one from the Open Quantum Materials Database"}, "values": {"r²SCAN_gap_without_the_coupling_eV": 3.66, "r²SCAN_gap_with_the_coupling_eV": 3.64, "valence_top_at": "Γ", "conduction_bottom_at": "Γ", "valence_spin_splitting_meV": 0, "valence_spin_splitting_coefficient_α_eV_Å": 0.09, "conduction_spin_splitting_meV": 0, "conduction_spin_splitting_coefficient_α_eV_Å": "under 0.05"}, "ground_state": {"method": "r²SCAN+rVV10", "program": "dft", "energy_above_hull_meV_per_atom": 33, "magnetic_order": "none"}, "notes_on_the_results": {"notes": ["Without the coupling, neither edge is a threefold level that lies clear of the other bands, so no split-off energy is given.", "Spins at the valence edge: the band's two branches lie within 1 meV of each other. Near Γ they part by 2αk, with a linear coefficient α of 0.09 eV Å along [0 1 0] and next to nothing across it. The spins keep mostly to one axis, roughly along [2 0 1]. Their component along it makes up 98% of their squared length, with each direction of k weighted by its splitting squared. But the spin–orbit field that splits the branches keeps less to one axis than the spins do, since they follow it more fully along some axes than along others. The field's share, which is the largest α² over the sum of α² along α's three principal axes, is 94%, and counts as the overall share. Rashba's pattern makes up 40% of the spins' squared length, with the same weights.", "Spins at the conduction edge: the band's two branches lie within 1 meV of each other. Near Γ they have no splitting that is linear in k, or one with a coefficient under 0.05 eV Å. The fit gives about 0.011, which is too small to be resolved here."]}, "run_times": {"this_property": ["r²SCAN single point, 2 runs (6 atoms): 8 s (60 k-points) and 15 s (224 k-points) on 4 vCPUs (Intel Xeon).", "r²SCAN single point with band energies, 2 runs (6 atoms, 60 k-points): 10 s (bands at 15 k-points) and 19 s (bands at 134 k-points) on 4 vCPUs (Intel Xeon).", "r²SCAN+SOC single point with band energies (6 atoms, 60 k-points, with a search for the band edges over many further k-points): 21 s on 16 vCPUs (Intel Xeon).", "Together these used 9.1 vCPU-minutes."]}}